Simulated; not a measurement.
{"formula": "BaNiO3", "space_group": "P6_3/mmc", "property": "Seebeck coefficient against doping and temperature", "of": {"carriers": "electrons"}, "method": {"name": "Boltzmann equation at a constant relaxation time, on r²SCAN+U's bands with spin–orbit coupling", "program": "The DFT code and BoltzTraP2 26.3.1", "known_error": "In our only tests with gaps over 1 eV in r²SCAN, on three oxides and TiCoSb, whose gaps reach 2.2 eV, it fell short of all 14 measured coefficients, typically by a third."}, "notes": ["Each mass is that of one parabolic band with as many electrons and the same conductivity or Seebeck coefficient.", "The values without an axis are for grains of all orientations side by side.", "While one sign of carrier conducts, the coefficient depends on how the relaxation time changes with energy, and not on its length. The second set of values has scattering in proportion to the density of states, which in doped crystals missed measurements by more, nearly always falling short, and sometimes had the wrong sign.", "Doping only moves the Fermi level in the static crystal's bands, which is crude at 10²¹ per cm³. Phonon drag and polarons are left out, and whether the crystal can be so doped or so heated isn't calculated.", "The remaining notes are on the crystal's structure and ground state.", "In a compound of low-spin Fe, Co or Ni without moments, the gap in r²SCAN+U can be too wide as well as too narrow."], "caution": "Some of these results are doubtful; see the notes after them.", "values": {"net_doping_per_cm3": [1e+18, 1e+19, 1e+20, 1e+21], "seebeck_coefficient_microvolt_per_K": {"300 K": [-731, -532, -336, -157], "600 K": [-820, -621, -424, -230], "900 K": [-865, -667, -469, -272]}, "seebeck_coefficient_with_scattering_by_density_of_states_microvolt_per_K": {"300 K": [-657, -459, -263, -90], "600 K": [-757, -559, -361, -169], "900 K": [-817, -619, -421, -226]}, "seebeck_coefficient_by_axis_microvolt_per_K": {"a": {"300 K": [-723, -525, -328, -146], "600 K": [-812, -614, -416, -222], "900 K": [-860, -662, -464, -268]}, "c": {"300 K": [-736, -538, -342, -164], "600 K": [-825, -626, -428, -234], "900 K": [-868, -670, -472, -275]}}, "conductivity_over_relaxation_time_1e18_per_ohm_m_s": {"300 K": [0.013, 0.13, 1.3, 11], "600 K": [0.0081, 0.081, 0.8, 7.4], "900 K": [0.0055, 0.055, 0.55, 5.2]}, "conductivity_over_relaxation_time_by_axis_1e18_per_ohm_m_s": {"a": {"300 K": [0.0085, 0.084, 0.83, 7.0], "600 K": [0.0049, 0.049, 0.48, 4.4], "900 K": [0.0032, 0.032, 0.32, 3.0]}, "c": {"300 K": [0.023, 0.23, 2.2, 20], "600 K": [0.015, 0.15, 1.5, 14], "900 K": [0.01, 0.1, 1.0, 9.6]}}, "undoped_seebeck_coefficient_microvolt_per_K": {"900 K": 40}, "undoped_seebeck_coefficient_with_scattering_by_density_of_states_microvolt_per_K": {"900 K": null}, "undoped_seebeck_coefficient_by_axis_microvolt_per_K": {"a": {"900 K": 478}, "c": {"900 K": -606}}, "undoped_conductivity_over_relaxation_time_1e18_per_ohm_m_s": {"900 K": 0.00012}, "undoped_conductivity_over_relaxation_time_by_axis_1e18_per_ohm_m_s": {"a": {"900 K": 0.00011}, "c": {"900 K": 0.00015}}, "undoped_carriers_of_each_sign_per_cm3": {"900 K": 1.1e+16}, "fermi_level_above_the_conduction_band_bottom_eV": {"300 K": [-0.16, -0.1, -0.04, 0.04], "600 K": [-0.38, -0.26, -0.14, -0.02], "900 K": [-0.64, -0.46, -0.28, -0.09]}, "conductivity_mass_in_electron_masses": {"300 K": [2.1, 2.1, 2.2, 2.5], "600 K": [3.5, 3.5, 3.5, 3.8], "900 K": [5.1, 5.1, 5.1, 5.4]}, "seebeck_mass_in_electron_masses": {"300 K": [6.3, 6.3, 6.3, 6.5], "600 K": [6.3, 6.3, 6.3, 6.2], "900 K": [5.9, 5.9, 5.9, 5.8]}, "highest_power_factor_over_relaxation_time_1e10_W_per_m_K2_s": {"300 K": 28, "600 K": 39, "900 K": 39}, "doping_at_that_power_factor_per_cm3": {"300 K": 9e+20, "600 K": 1e+21, "900 K": 1e+21}, "seebeck_coefficient_at_that_power_factor_microvolt_per_K": {"300 K": -162, "600 K": -230, "900 K": -272}, "gap_of_these_bands_eV": 1.94}, "structure": {"cell": {"a": 5.65, "c": 4.779}, "sites": [["Ba", "2c", "1/3", "2/3", 0.25], ["Ni", "2a", 0, 0, 0], ["O", "6h", 0.8531, 0.7062, 0.25]], "relaxed_in": "r²SCAN+U (U = 2.4 eV on Ni)", "starting_structure": "a calculated one from the Materials Project"}, "ground_state": {"method": "r²SCAN+U", "program": "dft", "energy_above_hull_meV_per_atom": 0, "magnetic_order": "none"}, "notes_on_the_results": {"notes": ["The bands have a gap of 1.94 eV, against a gap of 1.95 eV without spin–orbit coupling.", "Within 0.3 eV of their bottom, the conduction bands have minima at a point near k = (0.5, 0, 0.36) (6 valleys), at Γ (one valley, 0.03 eV higher), at Γ (one valley, 0.07 eV higher), at a point near k = (0.33, 0.33, 0.26) (4 valleys, 0.16 eV higher) and further off at other points. Here k is in the reciprocal axes of the conventional cell. Valleys with a barrier of under 15 meV between them count as one. Where two bands cross, the interpolation can make the crossing look like a valley.", "The sums count the calculated bands' states within 1.2 eV of the band edges, with BoltzTraP2's limit on the Fermi function's argument (fd._FD_XMAX) set to 60. For the second set, our script finds the mean squared velocity at each energy in bins of 0.005 meV, on up to eight randomly shifted k-meshes.", "BoltzTraP2 interpolated the bands from 100 k-points that symmetry leaves distinct, and misses further points near the edges by about 2 meV. As a check, the sums were repeated with those further points in the interpolation, with other random shifts. That changes the given tables of Seebeck coefficients and conductivities by 6% or less, with a coefficient's size taken as at least 86 μV/K and at most 500. Any that it changes by over 10%, or doesn't give, is null, as is an axis's coefficient wherever its conductivity is. So is any mass or power factor that rests on one, or itself changes by over 10%, or whose best doping isn't settled.", "The undoped values hang on the gap, and the coefficient above all on the assumption that electrons and holes have the same relaxation time. At 900 K they hold only for a perfect crystal, since a real one's defects can outnumber so few carriers. At 300 and 600 K so few carriers cross the gap that they aren't given.", "The highest power factor is sought among the dopings of 10¹⁷ to 10²¹ per cm³ that give the coefficient the carriers' own sign, and leave the Fermi level within 0.5 eV of the gap. At 600 and 900 K it is still rising at one of those limits.", "The remaining notes are on the crystal's structure and ground state.", "The crystal's relaxation began in space group P6_3mc with 10 atoms in the primitive cell, and ended within 0.03 Å of the higher symmetry of space group P6_3/mmc."]}, "run_times": {"this_property": ["r²SCAN+U+SOC single point with band energies, 2 runs (10 atoms, 80 k-points): 17 s (bands at 40 k-points) and 24 s (bands at 80 k-points) on 16 vCPUs (AMD EPYC).", "r²SCAN+U+SOC single point with band energies (10 atoms, 80 k-points, bands at 12 k-points): 83 s on 4 vCPUs (Intel Xeon).", "BoltzTraP2, band interpolation and Boltzmann transport, 2 runs (10 atoms, 12 bands): 13 s (100 irreducible k-points) and 16 s (132 irreducible k-points) on 4 vCPUs (AMD EPYC).", "BoltzTraP2, band interpolation and search for valleys (10 atoms, 12 bands, 100 irreducible k-points): 4 s on 4 vCPUs (AMD EPYC).", "Together these used 19 vCPU-minutes."]}}